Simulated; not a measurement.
{"step": "N2H4* → NH2NH* + H*", "covered_by": "(Cp)*, 3 in the cell, or 1.9 a nm²", "abbreviations": {"Cp": "cyclopentadienyl, C5H5"}, "face": "Ru(0001)", "about": "Part of a network of reactions for the thermal atomic layer deposition of Ru on itself. The slab was cut from the crystal at rev-vdW-DF2's lattice (a = 2.711, c = 4.276 Å), and is 6.4 Å thick, with its lowest 50% of atoms held. In rev-vdW-DF2's tests of this slab with Cl, CO and an adatom, a finer k-mesh than the energies' moved an energy of adsorption by up to 0.01 eV (0.5%), a wider cell (where the site was the same) by 0.01 eV (0.6%), and more held layers by 0.07 eV (3.3%), where the percentages are of those energies' mean size.", "method": "Plane-wave PAW DFT in our DFT code. rev-vdW-DF2 made the structures and vibrations, from starts that learned potentials proposed, and r²SCAN+rVV10, optB88-vdW and RPBE are single points on those structures. optB88-vdW is close kin to rev-vdW-DF2, so their agreement shows little. RPBE has no dispersion, so it binds large fragments too weakly, to the slab and to each other. A star marks what is adsorbed. Energies are electronic, with no zero-point energy unless they say so. PET-MAD ran with D3 dispersion. The slab is Ru100, with its lowest 50 atoms held, in a cell of 1.59 nm² by 22.5 Å, with a dipole correction. Its k-mesh is 2×2 shifted for structures and 3×3 shifted for energies, which are extrapolated from a Gaussian smearing of 0.2 eV. Each energy had a search for lower electronic states. rev-vdW-DF2's also tested for a magnet, and the other methods have spin only where it found one. In a bond or a structure the slab's atoms are marked (s) and the layer's (l), and z is from the slab's highest atom under the layer alone. Atoms count as bonded within 1.22 times the sum of their covalent radii plus 0.1 Å, and hollows of different stacking aren't told apart. Wavenumbers are with the slab held still, so by the reduced mass the stretch of a bond to one of its atoms is too low, by up to about half where that atom is much the lighter. The layer is held still too, so the stretch of a heavy atom's bond to one of its light atoms can be several times too low. The layer's copies are spectators, and whatever the equation names is added to them. Every structure has that same count, which stay whole on the slab but are arranged anew, and its energy is taken against the layer alone, as its own search arranged it, which needn't be the lowest way. What is added can squeeze the spectators into the rest of a small cell, which can cost more than on a wide face at this coverage. Only a metal atom that is added, bare or in a complex, may bond to spectators, and not if one of its ligands is their like. Any other bond to one counts as another species, and so as another step. Whether such a layer would form, or last at a process's temperature, isn't tested here. Each reactant and product is at its lowest found, in a cell of its own with the whole layer.", "the_layer_alone_in_rev-vdW-DF2": {"copies_by_their_bonds": {"C to 1 Ru (×5)": 3}}, "search": "The learned potential PET-MAD began 18 scans and 40 guesses with the bonds half made, tried tops in 64 further arrangements of the spectators, and refined the lowest. DFT tried 3 of its lowest paths, and a lower one may exist. Moves between sites, of the spectators too, are taken to be faster than the step.", "known_errors": ["Against 15 barriers of small molecules on Ru, Rh, Ir and NiAl, derived from measurements (three are those of functionals that match molecular beams, one of them RPBE), the mean absolute error was 0.41 eV (46% of the mean size) in rev-vdW-DF2, 0.50 (55%) in r²SCAN+rVV10, 0.35 (39%) in optB88-vdW and 0.16 (18%) in RPBE. On average rev-vdW-DF2 put the 7 from the gas 0.56 eV (77%) too low, the 5 splittings on the surface 0.29 eV (31%) too low and the 3 recombinations 0.28 eV (22%) too high. In rev-vdW-DF2, 29 differences between them of over 0.2 eV (0.87 on average) were 58% off, and 86% had the right sign. So rev-vdW-DF2 missed our pass mark (0.2 eV and 25%, with differences under 50% off and 85% right in sign). RPBE met it. Trends between faces are barely tested. No measured case had a halogen, a precursor or a large ligand, or was on Mo or a silicide.", "That check is of clean faces. Among spectators only two values were checked, water's binding among O on Ru and CO's barrier to burning among O on Rh (with 0.44 of a layer, against the measured 0.5), and the mean absolute error was 0.18 eV (20% of the mean size) in rev-vdW-DF2, 0.33 (37%) in r²SCAN+rVV10, 0.18 (21%) in optB88-vdW and 0.27 (30%) in RPBE. These are too few for a pass.", "A lower arrangement may exist. A fragment that is no step's reactant has seldom had such a start.", "Of 161 random states and tops on covered faces, a search twice as long from another seed found one lower by over 0.1 eV for 29 (18%), by 1.12 eV at most, and only a higher one for 25. It found one for 1 of the 2 that had none.", "In 14 random cases with no spin in the narrower cells, VASP's r²SCAN+rVV10 gave the saddles' heights over their two ends within 0.008 eV of this program's on average (1.0% of their mean size), and 0.04 eV at worst."], "outcome": "The top is a saddle that was converged on DFT's forces, with a negative curvature along its mode. DFT relaxations from its two sides gave the structures before and after it. Those could stop at 0.05 eV/Å, so either may be a shelf and no true minimum.", "top_above_the_reactants_eV": {"covered": {"rev-vdW-DF2": 0.83, "r²SCAN+rVV10": 0.88, "optB88-vdW": 0.85, "RPBE": 0.74, "range": "0.14 eV, 17% of their mean size (0.05 eV without RPBE)"}, "clean": {"rev-vdW-DF2": 0.86, "r²SCAN+rVV10": 0.93, "optB88-vdW": 0.9, "RPBE": 0.92}}, "top_above_the_free_molecule_eV": {"covered": {"rev-vdW-DF2": -0.46, "r²SCAN+rVV10": -0.58, "optB88-vdW": -0.38, "RPBE": 0.62, "range": "1.20 eV, 235% of their mean size (0.20 eV without RPBE)", "signs": "differ, but only by RPBE's"}, "clean": {"rev-vdW-DF2": -0.87, "r²SCAN+rVV10": -0.98, "optB88-vdW": -0.78, "RPBE": 0.13}}, "top_above_the_products_eV": {"covered": {"rev-vdW-DF2": 1.65, "r²SCAN+rVV10": 1.78, "optB88-vdW": 1.63, "RPBE": 1.51, "range": "0.27 eV, 16% of their mean size (0.15 eV without RPBE)"}, "clean": {"rev-vdW-DF2": 1.6, "r²SCAN+rVV10": 1.74, "optB88-vdW": 1.58, "RPBE": 1.53}}, "reaction_energy_eV": {"covered": {"rev-vdW-DF2": -0.82, "r²SCAN+rVV10": -0.9, "optB88-vdW": -0.78, "RPBE": -0.77, "range": "0.13 eV, 16% of their mean size (0.12 eV without RPBE)", "signs": "agree"}, "clean": {"rev-vdW-DF2": -0.74, "r²SCAN+rVV10": -0.81, "optB88-vdW": -0.68, "RPBE": -0.61}}, "rise_of_the_top_from_the_clean_face_eV": {"rev-vdW-DF2": 0.41, "r²SCAN+rVV10": 0.41, "optB88-vdW": 0.39, "RPBE": 0.49, "range": "0.10 eV, 24% of their mean size (0.02 eV without RPBE)", "signs": "agree"}, "rates": {"about": "By transition-state theory, at kT/h over the highest in free energy of the top and the two sides, with no tunnelling, diffusion or count of equivalent paths. Where two fragments meet, a constant is per site, and is to be multiplied by both coverages. The adsorbate's atoms vibrate harmonically on a rigid slab, with imaginary modes and those under 50 cm⁻¹ raised to that, which understates the entropy of what is loosely bound. They leave out the layer's own vibrations and the entropy of its arrangements.", "°C": [200, 300, 400], "forward": {"rev-vdW-DF2_zero_point_change_to_the_top_eV": -0.25, "rev-vdW-DF2_prefactor_over_the_top_at_300_°C_per_s": "1.4e+13", "log10_rate_constant_per_s": {"rev-vdW-DF2": [6.9, 8.1, 8.9], "r²SCAN+rVV10": [6.3, 7.6, 8.5], "optB88-vdW": [6.7, 7.9, 8.8], "RPBE": [7.9, 8.9, 9.6], "range": [1.6, 1.3, 1.1], "range_without_RPBE": [0.6, 0.5, 0.4]}}, "backward": {"rev-vdW-DF2_zero_point_change_to_the_top_eV": -0.11, "rev-vdW-DF2_prefactor_over_the_top_at_300_°C_per_s": "5.6e+13", "log10_rate_constant_per_s": {"rev-vdW-DF2": [-2.8, 0.2, 2.3], "r²SCAN+rVV10": [-4.2, -1.0, 1.3], "optB88-vdW": [-2.6, 0.4, 2.5], "RPBE": [-1.3, 1.5, 3.4], "range": [2.9, 2.5, 2.1], "range_without_RPBE": [1.6, 1.4, 1.2]}}, "from_the_gas": {"about": "Of an ideal gas that is trapped at every collision, and then either leaves or takes this step, on 15 sites a nm². It assumes a free way to where the path begins, which may be a ready hole in the layer, so the real chance may be orders of magnitude lower.", "collisions_per_site_and_s_at_10_Pa": [14000.0, 13000.0, 12000.0], "log10_chance_per_collision_if_the_way_in_is_free": {"rev-vdW-DF2": [0.0, 0.0, 0.0], "r²SCAN+rVV10": [0.0, 0.0, 0.0], "optB88-vdW": [0.0, 0.0, -0.1], "RPBE": [-8.8, -7.9, -7.1], "range": [8.8, 7.9, 7.1], "range_without_RPBE": [0.0, 0.0, 0.1]}}}, "in_rev-vdW-DF2": {"apart": {"N2H4*": "N to 1 Ru (×2)", "H*": "H to 3 Ru", "NH2NH*": "N to 2 Ru; N to 1 Ru"}, "along_the_path": {"before": {"eV_against_the_top_on_the_structures_mesh": -0.71, "parting_N1–H2_Å": 1.03, "bonded": "N to 1 Ru (×2)"}, "top": {"eV_against_the_top_on_the_structures_mesh": 0.0, "parting_N1–H2_Å": 1.49, "bonded": "N to 1 Ru (×2); H to 2 Ru"}, "after": {"eV_against_the_top_on_the_structures_mesh": -1.45, "parting_N1–H2_Å": 2.85, "bonded": "N to 2 Ru; H to 3 Ru; N to 1 Ru"}}, "at_the_top": {"bonds_to_the_slab_Å": {"N1–Ru(s)": [2.13], "H2–Ru(s)": [1.91, 1.96], "N4–Ru(s)": [2.21]}, "own_bonds_Å": {"N1–H3": 1.03, "N1–N4": 1.43, "N4–H5": 1.03, "N4–H6": 1.03}, "bader_charge_e": -0.24, "bader_charges_e": {"N1": -0.68, "H2": 0.04, "H3": 0.35, "N4": -0.68, "H5": 0.36, "H6": 0.36}, "work_function_eV": {"the_layer_alone": 3.97, "with_it": 3.58}, "wavenumbers_cm-1": "1092i 133 144 212 282 365 437 522 627 882 996 1034 1189 1278 1541 3230 3334 3343", "to_the_nearest_spectators_Å": ["H6–H(l) 2.70", "H2–H(l) 2.73", "N1–H(l) 2.86"], "structure_Å": "N1 0.00 0.00 1.98; H2 -1.00 -0.82 1.24; H3 0.12 -0.46 2.89; N4 -0.69 1.26 2.06; H5 -0.12 1.96 2.55; H6 -1.61 1.17 2.50; Ru(s) 0.44 -0.49 -0.05; Ru(s) -2.34 -0.55 -0.10; Ru(s) -0.93 1.81 -0.07; H(l) -2.73 3.62 2.57; H(l) -2.83 -2.36 2.56; H(l) 2.50 1.36 2.28"}}, "notes": ["Some of the clean face's values are from a cell of another width."], "doubts": ["The barrier to getting through the layer from the gas has no estimate here, and may be what limits this step."], "run_times": ["a search for a fragment's layers with the learned potential PET-MAD (180 atoms): 3,117 s on 16 vCPUs (AMD EPYC).", "anneals by molecular dynamics, and relaxations with a learned potential, and not DFT (130 atoms): 112 s on one shared H100.", "relaxations with a learned potential, and not DFT (130 atoms): 1 s on one shared H100.", "rev-vdW-DF2 relaxation of a slab in our DFT code, 4 runs (130 atoms): 353 to 556 s each on 16 vCPUs (AMD EPYC).", "rev-vdW-DF2 single point on a slab in our DFT code, with a search for lower electronic states, 4 runs (130 to 136 atoms): 76 to 1,208 s each on 16 vCPUs (AMD EPYC).", "a search for a fragment's poses with the learned potential PET-MAD (106 atoms): 143 s on 16 vCPUs (AMD EPYC).", "a search for a step's saddles with the learned potential PET-MAD, 2 runs (106 to 136 atoms): 1,766 to 2,142 s each on 16 vCPUs (AMD EPYC, Intel Xeon).", "a search for a fragment's poses among spectators with the learned potential PET-MAD (136 atoms): 474 s on 16 vCPUs (Intel Xeon).", "rev-vdW-DF2 search for a saddle and its ends in our DFT code, with the learned potential PET-MAD choosing the steps (136 atoms): 3,598 s on 16 vCPUs (Intel Xeon).", "r²SCAN+rVV10 single point on a slab in our DFT code, with a search for lower electronic states, 2 runs (130 to 136 atoms): 433 to 1,156 s each on 16 vCPUs (AMD EPYC, Intel Xeon).", "optB88-vdW single point on a slab in our DFT code, with a search for lower electronic states, 2 runs (130 to 136 atoms): 132 to 364 s each on 16 vCPUs (AMD EPYC, Intel Xeon).", "RPBE single point on a slab in our DFT code, with a search for lower electronic states, 2 runs (130 to 136 atoms): 111 to 126 s each on 16 vCPUs (AMD EPYC, Intel Xeon).", "rev-vdW-DF2 force constants of an adsorbate by finite differences in our DFT code (136 atoms): 1,251 s on 16 vCPUs (AMD EPYC)."]}